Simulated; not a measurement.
{"formula": "PbSe", "space_group": "Fm-3m", "property": "an insulator's gap, onset of absorption and refractive index, with and without spin–orbit coupling", "method": {"name": "an absorption spectrum with spin–orbit coupling, starting from the crystal as relaxed in r²SCAN+rVV10", "program": "dft", "settings": {"gap": "HSE06", "wavelength": 589, "thickness": 500}, "run_in": "r²SCAN with spin–orbit coupling", "in_general": "Direct transitions are summed as independent particles on r²SCAN's bands, with spin–orbit coupling and without it. Both spectra get the shift that would give the plain one the chosen gap. Excitons, local fields and phonons are left out. With HSE06's gap, it missed various papers' measurements by 0.4 eV on average, mostly too low, for 15 gaps of Tl, Pb and Bi compounds, and by +4% for eight indices. The DFT code gives the band edges and the shifted dielectric function. By standard formulas, our own scripts work out the absorption, the indices and a film's limiting efficiency under the ASTM G173 spectrum, from NREL."}, "notes": ["Optical spectrum by independent particles, in the DFT code with r²SCAN and spin–orbit coupling, on the structure that r²SCAN+rVV10 relaxed, without excitons, local fields or phonons. Each transition is smeared by 0.1 eV, which limits how well an onset is placed."], "caution": "Some of these results are doubtful; see the notes after them.", "values": {"band_gap_with_spin–orbit_coupling_in_eV": null, "excess_of_the_least_direct_gap_over_the_band_gap_with_spin–orbit_coupling_in_eV": null, "photon_energy_at_which_absorption_reaches_1_per_μm_with_spin–orbit_coupling_in_eV": null, "height_of_the_onset_of_absorption_above_the_band_gap_with_spin–orbit_coupling_in_eV": null, "spread_of_the_onset_of_absorption_between_polarisations_with_spin–orbit_coupling_in_eV": null, "absorption_coefficient_at_589_nm_with_spin–orbit_coupling_in_per_μm": null, "limiting_solar_efficiency_of_a_film_500_nm_thick_with_spin–orbit_coupling_in_%": null, "refractive_index_at_589_nm_with_spin–orbit_coupling": null, "refractive_index_at_589_nm_if_that_lies_below_the_direct_gap_with_spin–orbit_coupling": null, "long-wave_refractive_index_by_independent_particles_with_spin–orbit_coupling": null, "electronic_permittivity_by_independent_particles_with_spin–orbit_coupling": null, "birefringence_at_589_nm_with_spin–orbit_coupling": null, "birefringence_at_589_nm_if_that_lies_below_the_direct_gap_with_spin–orbit_coupling": null, "long-wave_birefringence_by_independent_particles_with_spin–orbit_coupling": null, "Abbe_number_with_spin–orbit_coupling": null}, "structure": {"cell": {"a": 6.14}, "sites": [["Pb", "4a", 0, 0, 0], ["Se", "4b", 0.5, 0.5, 0.5]], "relaxed_in": "r²SCAN+rVV10", "starting_structure": "a measured one from the Crystallography Open Database"}, "notes_on_the_results": {"notes": ["Every transition is moved up by 0.12 eV, which without the coupling would make the least direct gap the same as in HSE06, 0.72 eV. The coupling narrows r²SCAN's least direct gap by 0.56 eV, to 0.05 eV, which the shift makes 0.17 eV. It narrows r²SCAN's band gap by 0.55 eV, and the same change turns HSE06's 0.72 eV into 0.17 eV.", "Averaged over polarisations, absorption reaches 1 per μm (10⁴ cm⁻¹) at 0.17 eV, which is at the band gap of 0.17 eV, and 10 per μm at 1.05 eV. At 589 nm (2.10 eV) it is 42 per μm.", "Up to 7 eV, the mean ε₂ has a peak of 38 at 2.7 eV.", "With the ions held, the mean permittivity is 49.57 in the static limit, for a long-wave index of 7.04. At 589 nm the refractive index is 5.16. That photon's energy lies above the direct gap, so the index there is the real part of a complex one, and can change fast with the wavelength. The index rises by 0.3663 from 656 to 486 nm, for an Abbe number of 11.4, which doesn't count, since the crystal absorbs at or near those wavelengths.", "Sunlight (AM1.5G) offers 69.0 mA/cm² above the band gap of 0.17 eV, of which a film 500 nm thick on a mirror, with no reflection at its front, absorbs 68.5. With only the radiative loss of a perfect absorber with that gap, the film's efficiency would be 0.8%.", "Without the coupling, by the same functional and shift, absorption would reach 1 per μm at 0.98 eV, which is 0.26 eV above its band gap of 0.72 eV; at 589 nm the absorption would be 22 per μm and the index 5.35; the film's efficiency would be 20.7%.", "The shift exceeds the unshifted direct gap with the coupling, so the strength of the absorption near the edge is uncertain. With the coupling the unshifted direct gap is under 0.15 eV. In this sum one k-point at so narrow a gap stands for its whole cell of the mesh, or is missed, so the absorption near the edge and the permittivity can be out several times over.", "These values don't count as results."]}, "run_times": {"this_calculation": ["r²SCAN single point, 2 runs (2 atoms): 1 s (6×6×6 k-mesh) and 2 s (9×9×9 k-mesh) on 4 vCPUs (Intel Xeon).", "r²SCAN single point with band energies, 2 runs (2 atoms, 7×7×7 k-mesh): 2 s (bands at 73 k-points) and 2 s (bands at 3 k-points) on 4 vCPUs (Intel Xeon).", "HSE06 single point (2 atoms, 6×6×6 k-mesh): 4 s on 16 vCPUs (Intel Xeon).", "r²SCAN+SOC single point with band energies (2 atoms, 6×6×6 k-mesh, with a search for the band edges over many further k-points): 8 s on 4 vCPUs (Intel Xeon).", "r²SCAN+SOC ground state and band symmetries (2 atoms, 6×6×6 k-mesh): 4 s on 16 vCPUs (Intel Xeon).", "r²SCAN+SOC single point with independent-particle optics (2 atoms, 8×8×8 k-mesh, 40×40×40 k-mesh for the optics, 24 empty bands): 3.8 min on 16 vCPUs (Intel Xeon).", "r²SCAN single point with independent-particle optics, 2 runs (2 atoms, 8×8×8 k-mesh, 12 empty bands): 9 s and 59 s (40×40×40 k-mesh for the optics) on 4 vCPUs.", "Together these used 68 vCPU-minutes."]}}